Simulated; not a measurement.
{"series": "Loss of L from Co(acac)L as a neutral molecule, in the gas", "what_changes": "the ligand L", "about": "These values are gathered from the members' own records, and the series may have further members that aren't given here. A pair of members is compared in the methods that have both. The methods disagree on it if two put it in opposite orders, each by more than any stated margin, and it's otherwise too close to tell if one is within that margin. Signs are counted likewise. A percentage is null where the mean size is within the margin. Agreement between methods doesn't show that they're right.", "quantities": [{"quantity": "the reaction's enthalpy at 298 K, in kJ/mol", "methods_and_checks": ["Single points, in Gaussian bases, on PBE0-D3(BJ) structures, with shared vibrational and spin–orbit terms. CCSD(T) is in a triple-zeta basis, with MP2's correction to quadruple zeta. A member may never have been made. The check that follows covers only the members that are marked as within it. On 25 measured binding enthalpies of neutral ligands (mostly CO on transition metals, and amines and ethers on group 13), ωB97M-V is off by a mean of 13 kJ/mol (12%), and misses the marks that were set beforehand."], "members": [{"member": "Co(acac)(cod) (L = cod, 1,5-cyclooctadiene)", "note": "Without the double hybrid the functionals' values of the reaction energy still span 51 kJ/mol, and no CCSD(T) decides between them. The methods disagree on the spin of Co(acac)(cod): the singlet is lower in r²SCAN-D4 and ωB97M(2). Every value is for the triplet.", "ωB97M-V": 194.6, "PBE0-D3(BJ)": 208.0, "r²SCAN-D4": 246.1, "ωB97M(2)": 236.0}, {"member": "Co(acac)(C4H6) (L = C4H6, butadiene)", "note": "ωB97M-V's reaction energy is 35 kJ/mol below CCSD(T)'s 228 (both electronic), so the main value is unsure. In ωB97M-V, Co(acac)(C4H6) is a mixture of spins (⟨S²⟩ is 2.16, against 2.00 for a pure triplet), and its energy isn't corrected for that. The methods disagree on the spin of Co(acac)(C4H6): the singlet is lower in ωB97M(2). Every value is for the triplet. CCSD(T) is unsure for Co(acac), whose T1 diagnostic is 0.045. The DFT code warned of Co(acac) in CCSD(T) (reference not lowest), so that method's value is less sure. ", "ωB97M-V": 187.9, "PBE0-D3(BJ)": 201.7, "r²SCAN-D4": 231.9, "ωB97M(2)": 218.4, "CCSD(T)": 222.8}], "agreement": {"margin": 4.0, "all methods": {"on_each_member's_sign": {"agree": 2, "disagree": 0}, "on_each_pair's_order": {"agree": 1, "disagree": 0}}, "PBE0-D3(BJ) against ωB97M-V": {"on_each_member's_sign": {"agree": 2, "disagree": 0}, "on_each_pair's_order": {"agree": 1, "disagree": 0}, "mean_difference": 13.6, "mean_absolute_difference_as_percent_of_the_mean_size": 7.1, "mean_absolute_difference_in_changes_between_members_as_percent_of_their_mean_size": 6.0}, "r²SCAN-D4 against ωB97M-V": {"on_each_member's_sign": {"agree": 2, "disagree": 0}, "on_each_pair's_order": {"agree": 1, "disagree": 0}, "mean_difference": 47.8, "mean_absolute_difference_as_percent_of_the_mean_size": 25.0, "mean_absolute_difference_in_changes_between_members_as_percent_of_their_mean_size": 111.9}, "ωB97M(2) against ωB97M-V": {"on_each_member's_sign": {"agree": 2, "disagree": 0}, "on_each_pair's_order": {"agree": 1, "disagree": 0}, "mean_difference": 36.0, "mean_absolute_difference_as_percent_of_the_mean_size": 18.8, "mean_absolute_difference_in_changes_between_members_as_percent_of_their_mean_size": 162.7}}}]}